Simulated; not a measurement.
{"formula": "CeYGa3", "space_group": "Cmcm", "property": "Bader charges", "method": {"name": "r²SCAN, with Bader's analysis of the density", "program": "our DFT code", "known_error": "In our tests on over 100 crystals, our DFT code's and VASP's mean charges of an element differed by 0.01 e in the median, and by about 0.3 e at most, in perchlorates, where our DFT code's match a calculation with all the electrons."}, "notes": ["Sites are numbered by element in the order of the structure's list, and are given only where an element's atoms differ by 0.05 e or more.", "A Bader charge is not an oxidation state: in a salt it's usually smaller, and in an alloy it also counts how the atoms share the space.", "Our own script averages the atoms' charges, and gives any maximum of the density on a bond between two like atoms of a non-metal or metalloid to those atoms.", "Electrons between the atoms, as in an electride, count as an atom's unless the density has a maximum there.", "The remaining notes are on the crystal's structure and ground state.", "r²SCAN leaves the 4f electron of trivalent Ce at the Fermi level, which can make an insulator a metal. A partly filled 4f shell has several states in r²SCAN, and a calculation can end in one that is up to 0.1 eV per atom above the lowest.", "r²SCAN can give a metal moments that are too large, or that the real one lacks, and can choose the wrong order."], "caution": "The crystal's structure or ground state is in some doubt; see the notes after the results.", "structure": {"cell": {"a": 4.363, "b": 25.652, "c": 4.169}, "sites": [["Ce", "4c", 0, 0.074, 0.25], ["Y", "4c", 0, 0.7968, 0.25], ["Ga", "4c", 0, 0.3792, 0.25], ["Ga", "4c", 0, 0.4756, 0.25], ["Ga", "4c", 0, 0.6774, 0.25]], "relaxed_in": "r²SCAN", "starting_structure": "a calculated one from the Open Quantum Materials Database"}, "values": {"mean_charges_e": {"Ce": 1.43, "Y": 1.59, "Ga": -1.01}, "charges_of_unlike_sites_e": {"Ga1": -0.91, "Ga2": -0.7, "Ga3": -1.41}, "mean_basin_volumes_Å3": {"Ce": 23.0, "Y": 18.1, "Ga": 25.2}}, "ground_state": {"method": "r²SCAN", "program": "our DFT code", "energy_above_hull_meV_per_atom": 0, "magnetic_order": "antiferromagnetic", "kind_of_order_is_decided_in_this_method": false}, "notes_on_the_results": {"notes": ["The remaining notes are on the crystal's structure and ground state.", "The magnetic order is undecided, since the states that were compared may fill their orbitals differently."]}, "run_times": {"this_property": ["Our DFT code, r²SCAN single point with Bader charges (20 atoms, 192 k-points, spin-polarised): 3.7 min on 16 vCPUs (Intel Xeon)."]}}